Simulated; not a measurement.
{"material": "amorphous Hf₅₇Si₂₇Al₁₁Zr₅ oxide", "family": "amorphous high-κ oxides", "design": {"base": "Hf", "second": "Si", "second_percent": 27, "third": "Al", "third_percent": 11, "fourth": "Zr", "fourth_percent": 5, "nitrogen": 0}, "nominal_atomic_percent": {"Al": 3.74, "Hf": 19.35, "O": 66.04, "Si": 9.17, "Zr": 1.7}, "method": "One cell of this glass, which learned potentials quenched from the melt and DFT then relaxed. One cell's values scatter about the glass's. Springs kept the hot anions from pairing. So fast a quench leaves more disorder than a real glass has, and the composition may really crystallise or unmix. VASP then calculated the cells in r²SCAN+rVV10 at one k-point, without spin. A cell counts as relaxed if no force is over 0.15 eV/Å. A learned potential proposes how the ions follow a strain or a field, and directions in which it slides are pinned. That can leave one cell's modulus a fifth too high. The moduli are Voigt's averages, an upper bound. Neighbours are counted within 1.32 times the cation's usual distance to its three nearest anions, and their means are over the cations. The mean bond length averages each kind of bond's median. The formation energy is from the elements' crystals and molecules, whose runs had their own cutoff and k-meshes, with no correction. The electrons' responses are plain r²SCAN's. The spectrum is of independent electrons on a finer mesh, with the empty bands raised by HSE06's shift. Tauc's line is fitted where α is 30,000 to 200,000 per cm, and no gap is given where it ends well below the cells' lowest transitions. The index is at 633 nm, from ε∞ in a finite field, with that spectrum's dispersion.", "check_against_measurements": {"summary": "Against measurements on dense films and bulk glasses of oxides and oxynitrides, this method's mean error, and its root-mean-square error in a change, were: density 1% low and 5% (45 cases); Young's modulus 18% low and 21% (29 cases); index 1% high and 3% (34 cases); dielectric constant κ 3% low and 37% (76 cases); Tauc gap 13% low and 23% (31 cases, and 1 with no value). Over amorphous materials of all sorts, they were 1% high and 2% for 50 bond lengths, and 1% high and 13% for 53 coordination numbers. No formation energy or thermal conductivity was compared.", "properties": {"density": {"bar": "met", "least_change_taken_as_resolved": "12%"}, "Young's modulus": {"bar": "missed, with an error in a change of 21% (23% among films), against a bar of 11% and 64% for predicting no change", "least_change_taken_as_resolved": "26%"}, "refractive index": {"bar": "missed, with an error in a change of 4.1% among films, against a bar of 3.5% and 19% for predicting no change", "least_change_taken_as_resolved": "7%"}, "dielectric constant κ": {"bar": "missed, with an error in a change of 37% (45% among films), against a bar of 15% and 90% for predicting no change", "least_change_taken_as_resolved": "57%"}, "Tauc gap": {"bar": "missed, with an error in a change of 23%, against a bar of 9% and 39% for predicting no change", "least_change_taken_as_resolved": "26%"}, "mean bond length": {"bar": "missed, with an error in a change of 2.7% among films, against a bar of 2% and 22% for predicting no change", "least_change_taken_as_resolved": "4%"}, "mean coordination number": {"bar": "missed, with an error in a change of 13% (15% among films), against a bar of 10% and 69% for predicting no change", "least_change_taken_as_resolved": "17%"}}}, "atoms_in_the_cell": {"Al": 4, "Hf": 19, "O": 64, "Si": 9, "Zr": 1}, "density_g_per_cm3": 6.804, "youngs_modulus_gpa": 138.588, "mean_coordination": 5.545, "mean_bond_length_angstrom": 1.988, "formation_energy_ev_per_atom": -3.444, "bulk_modulus_gpa": 119.446, "shear_modulus_gpa": 53.033, "failures": [], "structure_from_the_learned_potential": {"cubic_cell_side_angstrom": 10.611, "positions_angstrom": {"Al": [[2.364, 0.904, 8.313], [7.981, 8.824, 0.213], [5.012, 3.405, 5.435], [1.867, 2.799, 5.6]], "Hf": [[4.493, 10.413, 1.181], [10.489, 6.763, 9.445], [9.236, 3.043, 4.306], [2.927, 4.066, 8.149], [0.917, 8.863, 6.007], [10.227, 1.278, 6.999], [1.508, 8.164, 1.947], [0.062, 5.666, 6.457], [4.634, 7.087, 1.472], [5.937, 6.587, 4.75], [7.588, 5.193, 7.193], [7.953, 1.555, 1.628], [5.94, 3.955, 2.057], [5.508, 2.478, 9.567], [0.181, 3.147, 9.705], [8.116, 8.566, 5.496], [10.305, 0.007, 10.441], [2.332, 5.514, 3.742], [9.954, 10.03, 3.309]], "O": [[0.663, 10.024, 1.504], [0.776, 6.163, 2.503], [1.004, 4.884, 8.227], [3.329, 5.673, 0.817], [9.702, 2.811, 8.16], [1.404, 7.457, 10.589], [4.433, 3.22, 0.864], [7.136, 6.949, 6.358], [2.492, 3.988, 2.478], [5.235, 0.726, 10.312], [8.607, 10.311, 0.979], [1.637, 6.816, 5.575], [6.861, 3.403, 7.944], [6.324, 0.442, 2.183], [8.79, 5.753, 1.855], [4.814, 2.925, 3.686], [2.166, 3.623, 10.256], [6.202, 4.692, 5.591], [7.452, 9.657, 6.934], [9.358, 1.316, 3.105], [4.7, 4.5, 9.161], [10.478, 4.948, 0.21], [9.315, 5.897, 8.018], [1.026, 1.225, 9.531], [1.203, 10.559, 7.122], [9.108, 4.626, 5.684], [7.817, 6.958, 3.903], [7.287, 7.75, 1.36], [7.832, 9.74, 3.754], [1.118, 9.085, 3.927], [9.206, 0.027, 8.583], [9.652, 1.929, 0.323], [3.303, 8.74, 0.844], [7.52, 3.119, 3.05], [5.015, 0.229, 4.24], [9.885, 7.53, 5.908], [6.827, 6.012, 8.826], [9.536, 8.37, 10.129], [3.053, 8.515, 6.761], [9.684, 8.162, 2.464], [6.831, 1.077, 8.315], [1.611, 2.406, 7.361], [3.049, 7.244, 2.904], [0.171, 2.125, 5.251], [5.293, 8.894, 2.391], [2.952, 10.012, 9.096], [3.451, 1.003, 2.276], [5.942, 5.526, 0.636], [5.363, 5.725, 2.979], [8.327, 1.884, 6.08], [1.232, 4.449, 5.12], [3.466, 3.794, 6.199], [6.009, 8.614, 4.766], [0.92, 7.728, 8.05], [3.959, 6.297, 5.184], [5.678, 1.98, 6.119], [10.248, 3.841, 2.784], [9.834, 10.029, 5.422], [6.978, 9.329, 9.538], [3.275, 6.192, 7.782], [2.819, 1.624, 4.768], [6.91, 2.898, 0.504], [3.748, 2.134, 8.583], [4.708, 7.242, 9.886]], "Si": [[7.606, 10.231, 8.394], [6.12, 9.825, 3.547], [3.04, 4.099, 0.939], [6.991, 2.065, 6.984], [10.269, 5.116, 1.842], [4.014, 1.412, 3.745], [3.092, 6.962, 6.377], [8.372, 7.196, 2.424], [5.532, 5.819, 9.692]], "Zr": [[2.851, 8.119, 9.154]]}}, "structure_relaxed_by_dft": {"cubic_cell_side_angstrom": 10.591, "positions_angstrom": {"Al": [[2.359, 0.913, 8.291], [7.974, 8.81, 0.226], [4.994, 3.398, 5.416], [1.852, 2.799, 5.59]], "Hf": [[4.49, 10.387, 1.172], [10.471, 6.747, 9.425], [9.209, 3.034, 4.299], [2.917, 4.071, 8.138], [0.922, 8.854, 5.99], [10.198, 1.272, 6.986], [1.504, 8.146, 1.964], [0.063, 5.665, 6.441], [4.618, 7.069, 1.48], [5.939, 6.568, 4.744], [7.584, 5.175, 7.179], [7.951, 1.567, 1.612], [5.923, 3.945, 2.049], [5.501, 2.478, 9.542], [0.164, 3.145, 9.672], [8.11, 8.549, 5.488], [10.293, 10.588, 10.414], [2.364, 5.49, 3.744], [9.936, 10.021, 3.286]], "O": [[0.662, 10.005, 1.501], [0.788, 6.136, 2.515], [0.996, 4.886, 8.222], [3.309, 5.658, 0.815], [9.649, 2.823, 8.126], [1.399, 7.442, 10.571], [4.424, 3.211, 0.852], [7.132, 6.933, 6.349], [2.487, 3.962, 2.479], [5.222, 0.726, 10.284], [8.607, 10.286, 1.002], [1.644, 6.814, 5.562], [6.832, 3.395, 7.918], [6.317, 0.433, 2.164], [8.782, 5.72, 1.864], [4.805, 2.911, 3.673], [2.154, 3.604, 10.23], [6.197, 4.675, 5.581], [7.416, 9.639, 6.917], [9.332, 1.315, 3.105], [4.694, 4.501, 9.138], [10.468, 4.94, 0.213], [9.302, 5.895, 8.0], [0.995, 1.232, 9.484], [1.212, 10.552, 7.103], [9.09, 4.622, 5.672], [7.81, 6.939, 3.898], [7.288, 7.72, 1.356], [7.828, 9.709, 3.735], [1.122, 9.071, 3.918], [9.18, 0.025, 8.563], [9.619, 1.921, 0.311], [3.294, 8.707, 0.854], [7.51, 3.125, 3.041], [4.998, 0.219, 4.212], [9.874, 7.516, 5.883], [6.833, 6.002, 8.814], [9.528, 8.368, 10.113], [3.052, 8.523, 6.753], [9.691, 8.133, 2.458], [6.816, 1.079, 8.304], [1.594, 2.428, 7.356], [3.045, 7.231, 2.922], [0.168, 2.121, 5.244], [5.297, 8.857, 2.377], [2.904, 10.008, 9.122], [3.429, 0.999, 2.257], [5.929, 5.518, 0.644], [5.322, 5.699, 2.988], [8.296, 1.864, 6.055], [1.224, 4.449, 5.11], [3.45, 3.802, 6.17], [6.006, 8.593, 4.758], [0.91, 7.719, 8.025], [3.967, 6.292, 5.19], [5.642, 1.968, 6.106], [10.244, 3.804, 2.775], [9.812, 10.012, 5.421], [6.964, 9.317, 9.541], [3.262, 6.191, 7.778], [2.809, 1.624, 4.763], [6.894, 2.897, 0.494], [3.739, 2.137, 8.555], [4.706, 7.237, 9.873]], "Si": [[7.577, 10.206, 8.379], [6.117, 9.799, 3.531], [3.025, 4.08, 0.935], [6.962, 2.051, 6.962], [10.268, 5.091, 1.847], [3.992, 1.404, 3.727], [3.095, 6.967, 6.371], [8.373, 7.172, 2.42], [5.533, 5.817, 9.676]], "Zr": [[2.844, 8.106, 9.154]]}}, "run_times": ["melt and quench on the learned potential PET-MAD-S 1.6 (with VASP's single points, to correct its pressure), 6 runs (97 to 101 atoms): 5,949 to 7,684 s each on 4 vCPUs (AMD EPYC, Intel Xeon).", "r²SCAN+rVV10 relaxation in VASP, 6 runs (97 to 101 atoms): 318 to 932 s each on 16 vCPUs (AMD EPYC, Intel Xeon).", "r²SCAN response to a field in VASP, 4 runs (100 atoms): 1,250 to 2,279 s each on 16 vCPUs (AMD EPYC).", "r²SCAN+rVV10 force constants in VASP, 4 runs (100 atoms): 507 to 831 s each on 16 vCPUs (AMD EPYC, Intel Xeon).", "r²SCAN+rVV10 elastic constants in VASP, 6 runs (97 to 101 atoms): 1,000 to 1,207 s each on 16 vCPUs (AMD EPYC).", "HSE06 levels in VASP, 4 runs (100 atoms): 198 to 226 s each on 16 vCPUs (AMD EPYC, Intel Xeon).", "r²SCAN optical spectrum in VASP, 4 runs (100 atoms): 444 to 969 s each on 16 vCPUs (AMD EPYC, Intel Xeon)."]}